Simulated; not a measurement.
{"formula": "Ag2InAlO4", "space_group": "P-3m1", "property": "Seebeck coefficient against doping and temperature", "of": {"carriers": "electrons"}, "method": {"name": "Boltzmann equation at a constant relaxation time, on HSE06's bands with spin–orbit coupling, as our own script fitted them to its levels and r²SCAN's", "program": "The DFT code and BoltzTraP2 26.3.1", "known_error": "In our only tests with gaps over 1 eV in r²SCAN, on three oxides and TiCoSb, whose gaps reach 2.2 eV, it fell short of all 14 measured coefficients, typically by a third. Our checks add no k-points between the lines that a note describes, so a value can occasionally be off by several times what they show, above all where many bands cross near an edge, as in a supercell."}, "notes": ["Each mass is that of one parabolic band with as many electrons and the same conductivity or Seebeck coefficient.", "The values without an axis are for grains of all orientations side by side.", "While one sign of carrier conducts, the coefficient depends on how the relaxation time changes with energy, and not on its length. The second set of values has scattering in proportion to the density of states, which in doped crystals missed measurements by more, nearly always falling short, and sometimes had the wrong sign.", "The highest power factor is sought among the dopings of 10¹⁷ to 10²¹ per cm³ that give the coefficient the carriers' own sign, and leave the Fermi level within 0.5 eV of the gap.", "Doping only moves the Fermi level in the static crystal's bands, which is crude at 10²¹ per cm³. Phonon drag and polarons are left out, and whether the crystal can be so doped or so heated isn't calculated.", "The remaining notes are on the crystal's structure and ground state.", "r²SCAN puts Cu's and Ag's filled d levels too high, so such a compound's gap is typically 0.8 to 1.5 eV too narrow, and can close."], "caution": "Some of these results are doubtful; see the notes after them.", "structure": {"cell": {"a": 3.071, "c": 12.557}, "sites": [["Ag", "2d", "1/3", "2/3", 0.2604], ["In", "1a", 0, 0, 0], ["Al", "1b", 0, 0, 0.5], ["O", "2d", "1/3", "2/3", 0.094], ["O", "2d", "1/3", "2/3", 0.4279]], "relaxed_in": "r²SCAN", "starting_structure": "a calculated one from the Open Quantum Materials Database"}, "values": {"net_doping_per_cm3": [1e+18, 1e+19, 1e+20, 1e+21], "seebeck_coefficient_microvolt_per_K": {"300 K": [-378, -190, -56, null], "600 K": [-468, -273, -106, null], "900 K": [-520, -324, -144, null]}, "seebeck_coefficient_with_scattering_by_density_of_states_microvolt_per_K": {"300 K": [-332, -150, -32, null], "600 K": [-418, -225, -66, null], "900 K": [-468, -272, -97, null]}, "seebeck_coefficient_by_axis_microvolt_per_K": {"a": {"300 K": [-378, -190, -57, null], "600 K": [-469, -274, -109, null], "900 K": [-524, -328, -150, null]}, "c": {"300 K": [-378, -190, -55, null], "600 K": [-466, -271, -102, null], "900 K": [-515, -318, -135, null]}}, "conductivity_over_relaxation_time_1e18_per_ohm_m_s": {"300 K": [0.069, 0.69, 6.3, null], "600 K": [0.066, 0.66, 6.1, null], "900 K": [0.063, 0.62, 5.9, null]}, "conductivity_over_relaxation_time_by_axis_1e18_per_ohm_m_s": {"a": {"300 K": [0.058, 0.58, 5.4, null], "600 K": [0.056, 0.56, 5.3, null], "900 K": [0.054, 0.54, 5.1, null]}, "c": {"300 K": [0.091, 0.9, 8.2, null], "600 K": [0.086, 0.86, 7.9, null], "900 K": [0.081, 0.8, 7.3, null]}}, "fermi_level_above_the_conduction_band_bottom_eV": {"300 K": [-0.05, 0.02, 0.18, null], "600 K": [-0.15, -0.02, 0.17, null], "900 K": [-0.28, -0.09, 0.15, null]}, "conductivity_mass_in_electron_masses": {"300 K": [0.41, 0.41, 0.45, null], "600 K": [0.43, 0.43, 0.46, null], "900 K": [0.45, 0.45, 0.48, null]}, "seebeck_mass_in_electron_masses": {"300 K": [0.41, 0.41, 0.41, null], "600 K": [0.41, 0.41, 0.41, null], "900 K": [0.41, 0.41, 0.41, null]}, "highest_power_factor_over_relaxation_time_1e10_W_per_m_K2_s": {"300 K": 2.7, "600 K": 7.1, "900 K": 12}, "doping_at_that_power_factor_per_cm3": {"300 K": 2e+19, "600 K": 6e+19, "900 K": 9e+19}, "seebeck_coefficient_at_that_power_factor_microvolt_per_K": {"300 K": -133, "600 K": -139, "900 K": -149}, "gap_of_these_bands_eV": 2.03}, "ground_state": {"method": "r²SCAN", "program": "dft", "energy_above_hull_meV_per_atom": 96, "magnetic_order": "none"}, "notes_on_the_results": {"notes": ["The bands are r²SCAN's, corrected by a fit to HSE06's own levels at 45 k-points. Near the edges the fit misses a point that is left out of it by about 1 meV, on average.", "The bands have a gap of 2.03 eV, against a gap of 1.14 eV in r²SCAN with spin–orbit coupling.", "The sums count the calculated bands' states within 1.2 eV of the band edges, with BoltzTraP2's limit on the Fermi function's argument (fd._FD_XMAX) set to 60. For the second set, our script finds the mean squared velocity at each energy in bins of 0.005 meV, on up to eight randomly shifted k-meshes.", "BoltzTraP2 interpolated the bands from 684 k-points that symmetry leaves distinct, and misses further points near the edges by about 1 meV. The crystal's lattice planes lie up to 12.6 Å apart, so each k-point near a band edge was put on a line of 12 across the zone, at right angles to those planes. As a check, the sums were repeated with lines of half as many, and with a Fourier series that is smoother from one line to the next, each time with other random shifts. That changes the given tables of Seebeck coefficients and conductivities by 1% or less, with a coefficient's size taken as at least 86 μV/K and at most 500.", "A null Seebeck coefficient at one doping is where the Fermi level would lie over 0.5 eV beyond the gap, which wasn't calculated."]}, "run_times": {"this_property": ["r²SCAN+SOC single point with band energies, 4 runs (8 atoms, 144 k-points): from 6 s (bands at 28 k-points) to 15 s (bands at 170 k-points) on 16 vCPUs (AMD EPYC), summing to 45 s.", "r²SCAN+SOC single point with band energies (8 atoms, 144 k-points, bands at 14 k-points): 14 s on 4 vCPUs (AMD EPYC).", "Gaussian-process model of a hybrid's correction to the bands, 3 runs: 1 to 2 s each on 4 vCPUs, summing to 5 s.", "HSE06+SOC single point with band energies, 2 runs (8 atoms, 72 k-points, light settings): 40 s (bands at 13 k-points) and 50 s (bands at 18 k-points) on 16 vCPUs (AMD EPYC).", "r²SCAN+SOC single point with band energies, 2 runs (8 atoms, 144 k-points): 37 s (bands at 173 k-points) and 41 s (bands at 174 k-points) on 16 vCPUs (Intel Xeon).", "BoltzTraP2, band interpolation and Boltzmann transport, 3 runs (8 atoms, 4 bands): from 16 s to 22 s (both of those: 684 irreducible k-points) on 4 vCPUs (AMD EPYC), summing to 56 s.", "Together these used 62 vCPU-minutes."]}}